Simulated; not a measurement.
{"formula": "TaHTe2", "space_group": "R3m", "property": "spin–orbit splittings at the band edges", "method": {"name": "r²SCAN with spin–orbit coupling", "program": "dft", "known_error": "In our tests on 11 semiconductors with no atom heavier than tellurium, r²SCAN's split-off energies were typically 5% under the measured ones (in Carrier and Wei, arXiv:cond-mat/0403409), while its gaps are usually too narrow, and its spin splittings have had only one test against measurement (Sakano et al., arXiv:1205.3005)."}, "notes": ["The bands, and so the gap, were made self-consistent with spin–orbit coupling, with no atom moved.", "Coordinates of k are in the reciprocal axes of the conventional cell.", "The remaining notes are on the crystal's structure and ground state.", "The gap in r²SCAN+rVV10 is typically 20 to 30% too narrow, by our tests.", "With spin–orbit coupling a gap in r²SCAN+rVV10 is usually too narrow, so it needn't be nearer the real one than the gap without."], "structure": {"cell": {"a": 3.595, "c": 22.119}, "sites": [["Ta", "3a", 0, 0, 0], ["H", "3a", 0, 0, 0.3331], ["Te", "3a", 0, 0, 0.5797], ["Te", "3a", 0, 0, 0.7535]], "relaxed_in": "r²SCAN+rVV10", "starting_structure": "a guess, made by putting other elements into a known structure and scaling its cell"}, "values": {"r²SCAN_gap_without_the_coupling_eV": 1.51, "r²SCAN_gap_with_the_coupling_eV": 1.25, "valence_top_at": "near k = (0.03, 0.03, 1.42)", "conduction_bottom_at": "near k = (0.2, 0.19, 0.01)", "valence_spin_splitting_meV": 12, "valence_spin_splitting_coefficient_α_eV_Å": "under 0.05", "conduction_spin_splitting_meV": 110}, "ground_state": {"method": "r²SCAN+rVV10", "program": "dft", "energy_above_hull_meV_per_atom": 0, "magnetic_order": "none"}, "notes_on_the_results": {"notes": ["Without the coupling, neither edge is a threefold level that lies clear of the other bands, so no split-off energy is given.", "Spins at the valence edge: the band's two branches lie 12 meV apart. The edge lies 0.105 Å⁻¹ from the zone-boundary point k = (0, 0, 1.5), where time reversal makes them meet, and 6.6 meV higher than the band there. Near that point they have no splitting that is linear in k, or one with a coefficient under 0.05 eV Å. The fit gives about 0.026, which is too small to be resolved here.", "Spins at the conduction edge: the band's two branches lie 112 meV apart. The edge is a valley away from the k-points at which time reversal makes them meet, so it has no linear coefficient."]}, "run_times": {"this_property": ["r²SCAN single point, 2 runs (4 atoms): 7 s (100 k-points) and 12 s (512 k-points) on 4 vCPUs (Intel Xeon).", "r²SCAN single point with band energies, 3 runs (4 atoms, 100 k-points): from 9 s (bands at 75 k-points) to 13 s (bands at 49 k-points) on 4 vCPUs (Intel Xeon), summing to 35 s.", "r²SCAN+SOC single point with band energies (4 atoms, 100 k-points, with a search for the band edges over many further k-points): 20 s on 4 vCPUs (Intel Xeon).", "Together these used 4.9 vCPU-minutes."]}}